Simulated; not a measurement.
{"formula": "AgIn2PSe2", "space_group": "I-4m2", "property": "point defect", "of": {"defect": "interstitial H"}, "method": {"name": "HSE06 supercell at one k-point, with the atoms held where r²SCAN+rVV10 left them after a search in PBEsol, and corrected for its size", "program": "VASP 6.6.1, with our DFT code for the band gap and the permittivities, and pydefect 0.10.1 for the correction", "known_error": "Hydrogen's levels were 0.09 eV from measured ones on average in eight semiconductors."}, "notes": ["Charges from +1 to −1 were calculated, in a supercell of 54 atoms whose images lie 12.5 Å apart. There, at one mean-value k-point, away from Γ, VASP relaxed twelve defect structures with PBEsol, and then, with r²SCAN+rVV10, the best at each charge that the defect held. A relaxation stops, often at its first step in the second functional, once it is predicted to gain under 4 meV more in the first or 8 meV in the second, and that gain is counted. One that runs out of steps may have up to 50 meV left. The size correction (after Kumagai and Oba) uses a static permittivity of 10.1 to 11.3 by axis, from our DFT code's perturbation theory with r²SCAN. That functional gives this crystal a direct gap of only 0.37 eV, so the permittivity is a rough one, from a coarse k-mesh that avoids the points of high symmetry.", "Only its likeliest places were calculated, so a lower one may have been missed. Only the nearest neighbours are listed, so longer bonds may be left out.", "A shallow level's depth isn't the hybrid's own, since the model takes its mass and permittivity from the study in r²SCAN.", "The remaining notes are on the crystal's structure and ground state.", "r²SCAN+rVV10 puts Cu's and Ag's filled d levels too high, so such a compound's gap is typically 0.6 to 1.1 eV too narrow, and can close."], "caution": "Some of these results are doubtful; see the notes after them.", "structure": {"cell": {"a": 4.18, "c": 18.456}, "sites": [["Ag", "2a", 0, 0, 0], ["In", "4e", 0, 0, 0.3289], ["P", "2c", 0, 0.5, 0.25], ["Se", "4f", 0, 0.5, 0.5865]], "relaxed_in": "r²SCAN+rVV10", "starting_structure": "a calculated one, made by putting other elements into a structure from the Materials Project or the Crystallography Open Database and relaxing it with the learned potential PET-OMat"}, "values": {"host_band_gap_eV": 0.86, "stable_charges": [1, 0], "transition_levels": [{"charges": "+1/0", "above_valence_band_eV": 0.85, "below_conduction_band_eV": 0.01, "kind": "shallow donor"}]}, "ground_state": {"method": "r²SCAN+rVV10", "program": "our DFT code", "energy_above_hull_meV_per_atom": 16, "magnetic_order": "none"}, "notes_on_the_results": {"notes": ["VASP then ran HSE06 on three of the defect's structures and on the perfect cell, with the atoms held. Those are the states that were stable in r²SCAN or might become so, and the hybrid hasn't tested any other charge. The valence-band top is the perfect cell's highest level, moved by r²SCAN's step from its k-point to the true top, and the gap of 0.9 eV is HSE06's by our DFT code.", "As the Fermi level rises through the gap, the defect's charge goes from +1 to 0. (+1/0) is shallow: no deeper state of its electron was found, and a hydrogen-like model with a calculated band mass of 0.088 free-electron masses binds it by roughly 0.01 eV. No negative state was found to be stable in the gap (though the crossing (+1/−1) lies only 0.30 eV inside the conduction band).", "Counting from the valence-band top, the study from r²SCAN+rVV10's energies, in the same gap, has (+1/0) shallow, about 0.01 eV from the conduction-band bottom by a hydrogen-like model.", "At a charge of +1, it has 1 Se at 1.52 Å.", "In HSE06 some of the charge is in a band at a charge of 0, so that state is left out.", "These further numbers aren't settled. A state at a charge of 0 isn't counted, since some of the charge is in a band. If it is counted, then by HSE06's own states, at +1, 0 and −1, (+1/0) lies 0.89 eV inside the conduction band. The energy of so spread an electron depends on the cell. At its one k-point, the perfect crystal's lowest empty level lies 1.13 eV above the conduction-band bottom, and the electron gains up to 0.09 eV by exchange with itself."]}, "run_times": {"this_property": ["Our DFT code, r²SCAN single point, 2 runs (6 atoms): 8 s (64 k-points) and 12 s (243 k-points) on 4 vCPUs (AMD EPYC).", "Our DFT code, r²SCAN single point with band energies, 4 runs (6 atoms): from 8 s (147 k-points, bands at 4 k-points) to 20 s (144 k-points, bands at 92 k-points) on 4 vCPUs (AMD EPYC), summing to 49 s.", "Our DFT code, HSE06 single point, 2 runs (6 atoms, 147 k-points): 35 to 42 s each on 16 vCPUs (AMD EPYC).", "Our DFT code, r²SCAN DFPT permittivity and Born charges with their ground state (6 atoms, 64 k-points): 3.1 min on 4 vCPUs (AMD EPYC).", "Our DFT code, r²SCAN DFPT Γ-point phonons with their ground state (6 atoms, 64 k-points): 12 min on 4 vCPUs (AMD EPYC).", "pydefect, finite-size charge corrections, 14 runs: 2 to 3 s each on 4 vCPUs, summing to 29 s.", "Its runs, timed or not, include those on the perfect crystal, and the semilocal search for the defect's structures."]}}